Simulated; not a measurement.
{"formula": "YBi2O4Te", "space_group": "P4/mmm", "property": "plasma frequency and Fermi velocity", "method": {"name": "r²SCAN", "program": "The DFT code and BoltzTraP2 26.3.1", "known_error": "In our tests on 28 metals, its plasma frequencies missed the measured ones by 13% in the median and were mostly too high, most of all in the magnets Fe and FeSn, at 1.7 and 2.6 times the measured."}, "notes": ["BoltzTraP2 interpolated the bands from 845 irreducible k-points. The sums over the Fermi surface are at 300 K, without spin–orbit coupling. The plasma frequency is Drude's, unscreened. All electrons are taken to have one mean free path λ, which isn't calculated. Correlations that make electrons heavier are left out."], "structure": {"cell": {"a": 3.846, "c": 10.193}, "sites": [["Y", "1a", 0, 0, 0], ["Bi", "2h", 0.5, 0.5, 0.2453], ["O", "4i", 0, 0.5, 0.1358], ["Te", "1b", 0, 0, 0.5]], "relaxed_in": "r²SCAN", "starting_structure": "a calculated one from the Alexandria database"}, "values": {"plasma_frequency_eV": 3.17, "rms_fermi_velocity_1e5_m_per_s": 7.62, "resistivity_times_mean_free_path_1e-16_ohm_m2": 37.8, "lowest_plasma_frequency_eV": 0.31, "highest_plasma_frequency_eV": 3.88, "resistivity_times_mean_free_path_along_best_axis_1e-16_ohm_m2": 25.3, "resistivity_times_mean_free_path_along_worst_axis_1e-16_ohm_m2": null}, "ground_state": {"method": "r²SCAN", "program": "dft", "energy_above_hull_meV_per_atom": 6, "magnetic_order": "none"}, "notes_on_the_results": {"notes": ["The plasma frequency is 3.88 eV in the ab plane and 0.31 along c, with a root mean square of 3.17. On their own k-mesh, these sums have 0.12 states per eV and atom at the Fermi level.", "The resistivity times λ is 25.3 × 10⁻¹⁶ Ω m² in the ab plane and 3400 along c, with a harmonic mean of 37.8. A product of over 999 isn't given as a value, since it is only rough, and the k-mesh's noise can make it far too low."]}, "run_times": {"this_property": ["r²SCAN single point with band energies, 2 runs (8 atoms, 294 k-points): 10 s (bands at 60 k-points) and 11 s (bands at 140 k-points) on 4 vCPUs (AMD EPYC).", "r²SCAN single point with band energies, 5 runs (8 atoms, 294 k-points): from 8 s (bands at 320 k-points) to 16 s (bands at 845 k-points) on 16 vCPUs (AMD EPYC), summing to 52 s.", "BoltzTraP2, band interpolation and Boltzmann transport, 4 runs (8 atoms, 2 bands): from 4 s (60 irreducible k-points) to 7 s (845 irreducible k-points) on 4 vCPUs (Intel Xeon), summing to 19 s.", "Together these used 17 vCPU-minutes."]}}